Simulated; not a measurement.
{"formula": "Ca4As2N", "space_group": "I4/mmm", "property": "electric field gradients and quadrupole couplings", "method": {"name": "r²SCAN", "program": "dft", "known_error": "In our tests on 74 crystals, 83 quadrupole couplings of various elements lay typically 10% from the measured ones, and within 25% four times in five, though small ones can be far off."}, "notes": ["The gradients are for atoms at rest. Vzz is the tensor's principal value of largest size. A coupling is the size of eQVzz/h, for the isotope's tabulated quadrupole moment Q (Stone, IAEA, INDC(NDS)-0833, 2021). A site's number counts its element's sites in the structure's order."], "caution": "Some of these results are doubtful; see the notes after them.", "values": {"sites": {"Ca1": {"Vzz_1e21_V_per_m2": -8.76, "asymmetry": 0.05, "isotope": "43Ca", "quadrupole_coupling_size_MHz": 8.64, "highest_NQR_line_MHz": 1.85}, "Ca2": {"Vzz_1e21_V_per_m2": -4.19, "asymmetry": 0.0, "isotope": "43Ca", "quadrupole_coupling_size_MHz": 4.13, "highest_NQR_line_MHz": 0.885}, "As": {"Vzz_1e21_V_per_m2": -2.42, "asymmetry": 0.0, "Vzz_axis": "along c (towards a neighbouring Ca)", "isotope": "75As", "quadrupole_coupling_size_MHz": 18.2, "highest_NQR_line_MHz": 9.08}, "N": {"Vzz_1e21_V_per_m2": 1.46, "asymmetry": 0.0, "isotope": "14N", "quadrupole_coupling_size_MHz": 0.72, "highest_NQR_line_MHz": 0.54}}}, "structure": {"cell": {"a": 4.631, "c": 15.194}, "sites": [["Ca", "4c", 0, 0.5, 0], ["Ca", "4e", 0, 0, 0.1661], ["As", "4e", 0, 0, 0.3622], ["N", "2a", 0, 0, 0]], "relaxed_in": "r²SCAN", "starting_structure": "a calculated one from the Alexandria database"}, "ground_state": {"method": "r²SCAN", "program": "dft", "energy_above_hull_meV_per_atom": 59, "magnetic_order": "none"}, "notes_on_the_results": {"notes": ["By Löwdin's projections, As's p orbital along the axis of Vzz holds 1.40 electrons, and the two across it 1.39 each on average. These counts move charge from anions to cations, so they compare only between sites with like neighbours, and to about 0.03 electron. In our tests an imbalance of under 0.2 electron followed the gradient poorly.", "At Ca1, Ca2 and N, a coarser mesh of k-points may change the gradient by up to a quarter, or by 0.04 × 10²¹ V/m² where it is small."]}, "run_times": {"this_property": ["r²SCAN single point with electric field gradients (7 atoms, 2,700 k-points): 11 s on 16 vCPUs (AMD EPYC).", "r²SCAN single point with electric field gradients (7 atoms, 1,125 k-points): 15 s on 4 vCPUs (AMD EPYC).", "r²SCAN single point (7 atoms, 576 k-points): 12 s on 4 vCPUs (AMD EPYC).", "Together these used 4.7 vCPU-minutes."]}}